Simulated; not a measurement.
{"formula": "PtTeSe4", "space_group": "C2/m", "property": "band gap under pressure", "method": {"name": "r²SCAN+rVV10, from cells of slightly less and more volume with the shape and atoms relaxed, at 0 K", "program": "dft", "known_error": "In our tests of r²SCAN on nine mostly stiff crystals without moments, the gap's dE/d ln V was on average 1.0 eV from the measured one and its dE/dP 7 meV per GPa, though a soft crystal's error per GPa can be many times that."}, "notes": ["Its molecules, chains or layers are only weakly bound to one another, so the modulus, and any slope per GPa, is rough.", "The slopes leave out spin–orbit coupling, which can change them.", "The remaining notes are on the crystal's structure and ground state.", "Without spin–orbit coupling, a narrow gap in r²SCAN+rVV10 of a compound of Sb, Te, Hg or Tl can be too wide as well as too narrow."], "structure": {"cell": {"a": 12.075, "b": 3.797, "c": 6.588, "beta": 101.02}, "sites": [["Pt", "2a", 0, 0, 0], ["Te", "2d", 0, 0.5, 0.5], ["Se", "4i", 0.1329, 0, 0.3474], ["Se", "4i", 0.3791, 0, 0.0923]], "relaxed_in": "r²SCAN+rVV10", "starting_structure": "a calculated one from the Open Quantum Materials Database"}, "values": {"gap_slope_with_pressure_meV_per_GPa": -83.8, "gap_slope_with_log_volume_eV": 2.56, "least_direct_gap_slope_with_log_volume_eV": 2.88, "hydrostatic_bulk_modulus_GPa": 30.6}, "ground_state": {"method": "r²SCAN+rVV10", "program": "dft", "energy_above_hull_meV_per_atom": 63, "band_gap_eV": 0.11, "band_gap_with_spin_orbit_eV": 0.13, "magnetic_order": "none"}, "notes_on_the_results": {"notes": ["With 1% less and more volume (steps of 0.01 in ln V), and the shape and atoms relaxed, the pressure changes by +0.32 and −0.29 GPa, which is a bulk modulus of 30.6 GPa. Each 1% of volume changes a by 0.72%, b by 0.11% and c by 0.16%, and the angles too.", "The r²SCAN+rVV10 gap changes by −26 meV when squeezed and by +26 meV when stretched, so dE/d ln V is 2.56 eV and dE/dP is −83.8 meV per GPa.", "The least direct gap changes by −29 meV when squeezed and by +28 meV when stretched, so its dE/d ln V is 2.88 eV and its dE/dP is −94.2 meV per GPa.", "The remaining notes are on the crystal's structure and ground state.", "The crystal's relaxation began in space group P-1 with 6 atoms in the primitive cell, and ended within 0.03 Å of the higher symmetry of space group C2/m."]}, "run_times": {"this_property": ["r²SCAN+rVV10 relaxation in a fixed cell, 9 runs (6 atoms, 288 k-points): from 7 s (1 step) to 33 s (4 steps) on 16 vCPUs, summing to 2.8 min.", "r²SCAN+rVV10 single point with band energies, 3 runs (6 atoms, 160 k-points, bands at 393 k-points): 8 to 14 s each on 16 vCPUs, summing to 34 s.", "Together these used 54 vCPU-minutes."]}}